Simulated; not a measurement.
{"film": "amorphous In–Ga–Zn oxide (In:Ga:Zn = 1:2:1)", "defect": "an oxygen vacancy", "method": "Plane-wave PAW DFT in VASP 6.6.1, with the potentials In_d, Ga_d_GW, Zn, O and H, at 450 eV, in a periodic amorphous cell of about 72 metal atoms, made self-consistent at the one k-point (¼, ¼, ¼). Each run begins with a rough one in PBEsol, which in a charged cell gives a BRMIX warning, as it starts from neutral atoms. Every run is a single point at a structure that r²SCAN relaxed in our DFT code, in a cell that a learned potential had quenched. A defect's structure is a minimum from a search about one site. It needn't be the lowest there, nor its charge the stable one. The cell has one defect for about 100 O, and a uniform background cancels any charge. Its O are matched to the perfect film's by the least movement, which also names any vacant site, and a distance from the defect is from the nearest of that site and its H. r²SCAN and LAK are meta-GGAs, and HSE06 is a screened hybrid. A shift is a core electron's binding energy, as XPS sees it, less its element's mean in the perfect cell. An initial-state shift has no hole, and is that of the depth of r²SCAN's 1s level, for the metals too. A shift with the hole comes from the cost in total energy of taking an electron from one atom's O 1s, In 3d, Ga 2p or Zn 2p shell and out of the cell, while the valence electrons relax, without spin, and the atoms and the other core electrons are held. That cost less the 1s level's depth is set against its mean over eight O, or two atoms of that metal, drawn at random from the perfect cell, and the difference is added to the initial-state shift. A defect's cell is aligned with the perfect one on the levels of the half of the atoms that lie furthest from the defect. The atoms described are any hydroxyl's O, the nearest metal to any H on metal and, where electrons are trapped, the nearby metal or pair of metals whose spheres gain most s electrons in r²SCAN. Beside an H, those must also match the metals that hold the electrons in our DFT code. If that leaves no O or no metal, the most changed one is added, which is that within 4 Å whose 1s level the defect moves most, up or down. In, Ga and Zn count as bonded to O within 2.65, 2.35 and 2.5 Å, and to H within 2.45, 2.2 and 2.25, and H to O within 1.3.", "film's_making": "The film is modelled by 8 cubic, periodic and stoichiometric cells of 171 atoms, with no surface and no hydrogen of their own. A learned potential cooled each from a melt, at 10 K/ps from 1,900 to 700 K, at no pressure. r²SCAN relaxed the cells to zero pressure, though a cube keeps a shear stress of about 1 GPa, and aged them: it put a vacancy (neutral, and +2) or a proton at each O, or a hydride beside each metal atom, relaxed, undid that and relaxed again, and kept any form that was over 0.04 eV lower with no O–O or metal–metal bond. A wider search can still find lower ones. A sputtered or ALD film isn't made so, and its structure may differ.", "known_errors": "An initial-state shift can have the wrong sign beside a defect: in our first 450 or so defects, r²SCAN's hole added 0.4 to 1.0 eV at a hydroxyl, and took 0.3 to 1.0 eV from a metal with trapped electrons, 0.2 ± 0.1 from a hydride's metal and 0.1 ± 0.2 from an O beside a vacancy. Beside a charged defect that was alone, with no free carriers, the shifts would be roughly 0.2 eV higher for each positive charge and lower for each negative one, which can be 100% of them, and that isn't added. The few drawn atoms leave the zero of the shifts with a hole unsure by about 0.04 eV, or 8% of a shift of 0.5 eV. In five defects' cells, a cutoff of 600 eV or four k-points moved r²SCAN's shifts by at most 0.01 eV, or 2% of their mean size. Between gases, such shifts were within about 5% of those of PySCF with all electrons, though each metal had only two or three gases. No larger cell was tried, and no second code has repeated a film.", "lab_check": "Against hydroxyls' measured O 1s shifts in eight crystalline hydroxides and oxyhydroxides, r²SCAN's were 14% (0.16 eV) off on average, mostly too small, which passes our bar of 25%. LAK's and HSE06's were 12% off. In amorphous InGaZnO₄, ZnGa₂O₄ and ZnAl₂O₄, seven separations of O 1s from a metal's line, less the same in that metal's own oxide, were 92% (0.23 eV) off in r²SCAN, which misses that bar, though the sources themselves scatter by 0.1 to 0.3 eV. The shifts of metal–metal bonds in GaSe and InSe had the right sign and were 33% too small, but are too few for a test. No shift at a vacancy or a hydride was checked.", "series": "XPS shifts: oxygen vacancies in amorphous In–Ga–Zn oxide (In:Ga:Zn = 1:2:1)", "cell": {"name": "cell 3, site 125", "atoms_with_no_defect": "In18 Ga36 Zn18 O99", "side_Å": 12.83, "film's_density_g/cm³": 5.66}, "charge": "+2", "metals_about_the_vacant_site_in_the_perfect_film": "Ga2Zn", "atoms_within_4_Å_of_the_defect_or_described_below,_by_their_numbers_in_this_cell,_xyz_in_Å": "the vacant site: 0.00 0.00 0.00; Zn 55: 0.64 -0.16 2.07; Ga 40: -1.90 0.80 -0.92; O 79: 1.85 -1.32 1.19; O 132: 1.43 -0.62 -2.06; Ga 31: 1.91 -1.66 -0.62; O 139: -1.74 -0.58 -2.20; O 141: -1.55 2.45 0.20; O 116: -0.46 1.39 2.52; O 162: 2.57 1.45 0.46; O 74: 0.58 -2.86 -1.07; O 90: -3.11 0.20 0.30; Zn 57: -0.08 -1.89 -2.66; O 122: -1.58 1.98 -2.31; Zn 56: -2.45 1.61 1.86; O 143: -0.50 -1.43 3.16; O 85: 1.44 2.09 -2.41; Ga 33: 2.14 2.69 -0.80; In 6: 0.06 3.21 1.65; O 148: -2.53 -2.49 1.15; Ga 43: 2.46 0.60 -2.96; Zn 64: -1.05 -3.08 2.28", "atoms": [{"line": "O 1s of atom 141", "is": "the most changed O within 4 Å", "neighbours_(and_how_many_O_each_metal_has)": "Ga at 1.93 Å (4 O), Ga at 2.02 Å (4 O), Zn at 2.07 Å (5 O), In at 2.30 Å (5 O)", "from_the_defect_Å": 2.9, "in_the_perfect_film": "Ga at 1.83 Å (4 O), Zn at 1.96 Å (5 O), In at 2.14 Å (5 O)", "moved_from_there_Å": 0.48, "initial-state_shift_in_r²SCAN_eV": 0.87, "of_which_the_change_from_the_perfect_film_eV": 1.08, "shift_with_the_hole_eV": {"r²SCAN": 0.68, "LAK": 0.72, "HSE06": 0.71}}, {"line": "Ga 2p of atom 40", "is": "the most changed metal within 4 Å", "neighbours": "O at 1.82, 1.85, 1.89 and 2.02 Å; nearest metal Ga at 2.80 Å", "from_the_defect_Å": 2.25, "in_the_perfect_film": "O at 1.79, 1.84, 1.89 and 1.89 Å; nearest metal Ga at 2.84 Å", "moved_from_there_Å": 0.61, "initial-state_shift_in_r²SCAN_eV": 1.2, "of_which_the_change_from_the_perfect_film_eV": 1.02, "shift_with_the_hole_eV": {"r²SCAN": 1.11, "LAK": 1.13, "HSE06": 1.21}}], "other_atoms_within_4_Å": {"columns": "the atom (and its neighbours), its distance from the defect in Å, its initial-state shift in r²SCAN, and the change in that from the perfect film, in eV", "rows": ["Zn 55 (4 O, was 5 O) 2.17 0.54 0.90", "O 79 (Ga2Zn) 2.57 0.26 0.72", "O 132 (Ga2Zn, was InGa2) 2.58 -0.46 -0.43", "Ga 31 (4 O) 2.60 -0.29 0.11", "O 139 (InGa2Zn) 2.86 0.75 0.14", "O 116 (In2Zn2) 2.92 0.51 0.62", "O 162 (InGaZn) 2.98 -0.34 0.20", "O 74 (GaZn2) 3.11 -0.45 -0.21", "O 90 (Ga3Zn) 3.13 0.78 0.21", "Zn 57 (5 O, was 4 O) 3.27 -0.07 -0.51", "O 122 (Ga4, was Ga3) 3.43 0.46 0.14", "Zn 56 (5 O) 3.47 0.29 0.47", "O 143 (InGaZn2) 3.50 0.14 0.04", "O 85 (Ga3) 3.50 0.01 -0.23", "Ga 33 (4 O) 3.53 -0.22 0.08", "In 6 (5 O) 3.61 0.37 0.41", "O 148 (Ga2Zn) 3.73 0.17 -0.01", "Ga 43 (4 O) 3.90 -0.24 -0.12", "Zn 64 (4 O) 3.98 -0.25 -0.18"]}, "initial-state_shifts_in_r²SCAN_of_the_cell's_98_O": {"mean_change_from_the_perfect_film_of_the_12_within_4_Å_eV": 0.19, "greatest_eV": {"here": 0.95, "at_the_same_sites_in_the_perfect_film": 0.86}, "number_over_+0.8_eV": {"here": 2, "at_the_same_sites_in_the_perfect_film": 1}}, "rough_addition_to_the_shifts_beside_the_defect_if_it_were_alone,_with_no_background_or_free_carriers,_as_a_point_charge_in_the_film's_calculated_static_permittivity_eV": 0.43, "mean_seconds_for_one_hole_on_16_vCPUs,_with_the_last_two_starting_from_r²SCAN's_orbitals": {"the start in PBEsol": 200, "r²SCAN": 345, "LAK": 411, "HSE06": 2224}, "run_times": ["r²SCAN ground state, with core levels and field gradients, in VASP, 2 runs (170 to 171 atoms): 644 to 829 s each on 16 vCPUs (Intel Xeon).", "single points with a core hole in r²SCAN, then LAK, then HSE06, in VASP, 2 runs (170 atoms): 2,928 to 3,435 s each on 16 vCPUs (AMD EPYC, Intel Xeon).", "LAK ground state, with core levels and field gradients, in VASP (170 atoms): 962 s on 16 vCPUs (AMD EPYC).", "HSE06 ground state, with core levels and field gradients, in VASP (170 atoms): 2,451 s on 16 vCPUs (Intel Xeon)."]}